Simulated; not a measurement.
{"formula": "Ti2GaC", "space_group": "P6_3/mmc", "property": "Bader charges", "method": {"name": "r²SCAN, with Bader's analysis of the density", "program": "our DFT code", "known_error": "In our tests on over 100 crystals, our DFT code's and VASP's mean charges of an element differed by 0.01 e in the median, and by about 0.3 e at most, in perchlorates, where our DFT code's match a calculation with all the electrons."}, "notes": ["A Bader charge is not an oxidation state: in a salt it's usually smaller, and in an alloy it also counts how the atoms share the space.", "Our own script averages the atoms' charges, and gives any maximum of the density on a bond between two like atoms of a non-metal or metalloid to those atoms.", "Electrons between the atoms, as in an electride, count as an atom's unless the density has a maximum there."], "values": {"mean_charges_e": {"Ti": 1.52, "Ga": -0.96, "C": -2.07}, "mean_basin_volumes_Å3": {"Ti": 9.7, "Ga": 22.1, "C": 13.1}}, "structure": {"cell": {"a": 3.068, "c": 13.356}, "sites": [["Ti", "4f", "1/3", "2/3", 0.5855], ["Ga", "2c", "1/3", "2/3", 0.25], ["C", "2a", 0, 0, 0]], "relaxed_in": "r²SCAN", "starting_structure": "a calculated one from the Materials Project"}, "ground_state": {"method": "r²SCAN", "program": "our DFT code", "energy_above_hull_meV_per_atom": 0, "magnetic_order": "none"}, "run_times": {"this_property": ["Our DFT code, r²SCAN single point with Bader charges (8 atoms, 1,024 k-points): 9 s on 4 vCPUs (AMD EPYC)."]}}